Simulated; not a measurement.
{"title": "I* + H* → HI(g), at the two atoms of one dimer (Ge–I and Ge–H) on otherwise H-covered Si(001)-2×1", "sort": "recombinative desorption", "process": "epitaxy on Si from the vapour, or its doping, pretreatment or contamination", "equation": "I* + H* → HI(g)", "surface": "H-covered Si(001)-2×1: rows of dimers, eight to a cell. Each dangling bond bears H, except at the reacting site. The site is the two atoms of one dimer (Ge and Ge), of which the first bears I and the second H. In the equation, * marks a group on the surface.", "series": [{"series": "recombinative desorption, as the reaction changes (crystal: Si; face: (001)-2×1; cover of the other sites: H; site: the two atoms of one dimer; site's atoms: Ge and Ge)", "what_changes": "the reaction", "here": "I* + H* → HI(g), at the two atoms of one dimer (Ge–I and Ge–H)"}, {"series": "recombinative desorption, as the site's atoms change (reaction: I* + H* → HI(g); crystal: Si; face: (001)-2×1; cover of the other sites: H; site: the two atoms of one dimer)", "what_changes": "the site's atoms", "here": "at the two atoms of one dimer (Ge–I and Ge–H)"}, {"series": "recombinative desorption, as the cover of the other sites changes (reaction: I* + H* → HI(g); crystal: Si; face: (001)-2×1; at the two atoms of one dimer (Ge–I and Ge–H))", "what_changes": "the cover of the other sites", "here": "H"}, {"series": "recombinative desorption, as the face changes (reaction: I* + H* → HI(g); crystal: Si; cover of the other sites: H; site's atoms: Ge and Ge)", "what_changes": "the face", "here": "(001)-2×1, at the two atoms of one dimer (Ge–I and Ge–H)"}, {"series": "recombinative desorption, as the site changes (reaction: I* + H* → HI(g); crystal: Si; face: (001)-2×1; cover of the other sites: H; site's atoms: Ge and Ge)", "what_changes": "the site", "here": "at the two atoms of one dimer (Ge–I and Ge–H)"}], "method": {"slab": "The slab has 7 atomic layers, and was built at the bulk's r²SCAN+rVV10 lattice constants. Its lowest two layers are held, as is the underside's ending of H. The top's reconstruction and cover were chosen, and weren't tested against others. For this record DFT relaxed all but the 64 held atoms of the slab's 160 (Ge₂Si₁₁₀H₄₇I), in a periodic cell of 15.37 by 15.37 Å at 90° (2.36 nm²) that is 27.5 Å high.", "dft": "Plane-wave PAW DFT in our DFT code, with a cutoff of 510 eV (around which the plane waves fade out), the single k-point (0.25, 0.25), Gaussian smearing of 0.02 eV and a dipole correction. Each gas is one molecule in a box, at the same cutoff. Structures were converged on r²SCAN+rVV10's own forces, to 0.03 eV/Å unless a doubt says otherwise, by our optimiser, in which a learned potential only chooses the next point. Each energy is then a single point with a search for lower electronic states, magnetic ones included. The values in HSE06-D3(BJ), rev-vdW-DF2 and RPBE are such single points on r²SCAN+rVV10's structures, and not those methods' own minima or saddles. RPBE has no dispersion term, so can put a state that dispersion binds, as it does a large adsorbed molecule, far too high.", "search": "Paths were searched with the potential PET-MAD (PET-MAD-S 1.6, learned from r²SCAN without spin), with D3(BJ) added. From 3 choices of reacting atoms it relaxed 189 poses with the bonds half made, tried to climb from 3 of them to saddles, and drove the bonds from 20 other starts, and found 22 paths, repeats included. 2 of the lowest paths were then tried in DFT. The record gives one that runs downhill from the gas if there is one, and otherwise the lowest, preferring those without side reactions. Each saddle has a negative curvature in DFT, and was followed down on both sides. A lower path, or another reaction altogether, may exist.", "clusters": "A value “on a cluster” is the slab's in HSE06-D3(BJ), plus the named method's less HSE06-D3(BJ)'s on H13Ge2ISi7, which is cut from each structure around the reacting atoms, with H on its 12 cut bonds. A gas is its own cluster. Those runs are our DFT code's, all-electron and scalar-relativistic, with the functionals in x2c-TZVPPall with added diffuse functions, and with no counterpoise correction. CCSD(T) is on restricted Hartree–Fock orbitals, with a frozen core and frozen natural orbitals, in x2c-TZVPPall, and MP2 adds the step to x2c-QZVPPall with diffuse functions, without extrapolating. Whatever the cluster leaves out, such as most of a molecule's binding by dispersion, stays the hybrid's. As a test of the cut, the change from r²SCAN+rVV10 to HSE06-D3(BJ) in the reaction energy differs by 0.05 eV between cluster and slab, or 2% of that value.", "zero_point_terms": "They are harmonic, from the vibrations of 8 atoms at and around the reacting bonds, with all the others held. Each is for r²SCAN+rVV10's own states, and needn't suit a method whose value is between others."}, "known_errors": ["This sort of step missed our check against measurements. Against 6 measured barriers to the desorption of H₂ from Si, Ge and diamond, and of HCl and HBr from Ge, with zero-point terms added and the lowest of our mechanisms for each, r²SCAN+rVV10 was off by 0.33 eV on average (15% of their mean size), and too high in 4. On the same structures the error was 0.34 eV (15%) in HSE06-D3(BJ), 0.43 eV (19%) in rev-vdW-DF2, 0.49 eV (21%) in RPBE. Of 8 differences over 0.3 eV between those cases, r²SCAN+rVV10 had the right sign in 8, and was off by 0.63 eV (39%) on average. Most of the references rest on desorption peaks with an assumed prefactor, and are uncertain by about 15%. The largest misses, on diamond, are each for one mechanism. ", "In 94 random steps of this kind, a second search with two to four times the tries found a path more than 0.1 eV lower, or one with no barrier, in 6, where barriers averaged 1.0 eV. Six slower ones hadn't ended, and neither search can find a mechanism that wasn't among its routes.", "On our structures, mostly of non-metals, VASP's single points repeated 133 of r²SCAN+rVV10's barriers to 0.008 eV on average (1% of their mean size), and 159 reaction energies to 0.012 eV (1%). A finer k-mesh moved such values by under 0.01 eV on average (under 1%), and by 0.17 eV at most.", "Energies are electronic ones, extrapolated to no smearing, with no zero-point, thermal or entropy terms and no spin–orbit coupling. They hold for this slab and coverage, and the slab's size wasn't varied for this case."], "doubts": ["Some of these results are doubtful; see the notes after them."], "reacting_bonds": {"site_and_mechanism": "the two groups join and leave", "bonds_to_form": ["I159–H160"], "bonds_to_break": ["Ge12–H160"], "pairs_that_the_search_drew_together": ["Ge12–I159"], "bonds_free_to_break_or_stay": ["Ge11–I159"]}, "outcome": "One saddle was found on the path. The path's largest rise is from the surface before the step to the products apart.", "values": [{"quantity": "barrier", "definition": "The energy of the saddle less that of the surface before the step.", "eV": null}, {"quantity": "reverse barrier", "definition": "The energy of the saddle less that of intermediate 1.", "eV": null}, {"quantity": "largest rise", "definition": "Each method's own largest rise from one state to a later one, between the reactants and the products, among the states that it calculated. In r²SCAN+rVV10 it's from the surface before the step to the products apart. In RPBE it would be the barrier, and is left out.", "eV": {"r²SCAN+rVV10": 2.53, "CCSD(T) on a cluster": 2.56, "HSE06-D3(BJ)": 2.62, "rev-vdW-DF2": 2.23, "RPBE": null, "ωB97M-V on a cluster": 2.61}, "agreement": "The slab's 3 methods with dispersion span 0.39 eV, or 15% of r²SCAN+rVV10's value.", "zero_point_term_to_add_eV": {"r²SCAN+rVV10": -0.09}}, {"quantity": "reaction energy", "definition": "The energy of the products apart less that of the surface before the step. It's negative where the step releases energy. The surface after is the lowest of 3 relaxed forms.", "eV": {"r²SCAN+rVV10": 2.53, "CCSD(T) on a cluster": 2.56, "HSE06-D3(BJ)": 2.62, "rev-vdW-DF2": 2.19, "RPBE": 1.79, "ωB97M-V on a cluster": 2.61}, "agreement": "The slab's 3 methods with dispersion agree on the sign, and span 0.43 eV, or 17% of r²SCAN+rVV10's value. RPBE, without dispersion, has the same sign as r²SCAN+rVV10.", "zero_point_term_to_add_eV": {"r²SCAN+rVV10": -0.09}}, {"quantity": "reaction energy before anything leaves", "definition": "The energy of the path's end less that of the surface before the step.", "eV": {"r²SCAN+rVV10": 2.34, "CCSD(T) on a cluster": null, "HSE06-D3(BJ)": 2.45, "rev-vdW-DF2": 2.23, "RPBE": 2.09, "ωB97M-V on a cluster": null}, "agreement": "The slab's 3 methods with dispersion agree on the sign, and span 0.22 eV, or 9% of r²SCAN+rVV10's value. RPBE, without dispersion, has the same sign as r²SCAN+rVV10.", "zero_point_term_to_add_eV": {"r²SCAN+rVV10": -0.11}}, {"quantity": "desorption energy of what leaves", "definition": "The energy of the products apart less that of the path's end. It includes the surface's relaxation afterwards, and no barrier to it was searched for.", "eV": {"r²SCAN+rVV10": 0.19, "CCSD(T) on a cluster": null, "HSE06-D3(BJ)": 0.16, "rev-vdW-DF2": -0.04, "RPBE": -0.3, "ωB97M-V on a cluster": null}, "agreement": "The slab's 3 methods with dispersion disagree on the sign, and span 0.23 eV, or 121% of r²SCAN+rVV10's value. RPBE, without dispersion, has the opposite sign to r²SCAN+rVV10.", "zero_point_term_to_add_eV": {"r²SCAN+rVV10": 0.02}}], "notes": ["Where two minima follow each other on the path, the saddle between them wasn't located. They can differ in conformation or in bonding.", "No rate is given, since the barrier or the vibrations that were calculated don't support one.", "CCSD(T) on a cluster gave no energy for the saddle and the path's end. A closed shell or a doublet on the cluster can't stand for the slab's spin.", "ωB97M-V on a cluster gave no energy for the saddle and the path's end. A closed shell or a doublet on the cluster can't stand for the slab's spin."], "states": {"about": "All of these are r²SCAN+rVV10's, unless a key names another method. An atom's number is its place in the cell, and a bonded neighbour is any atom within about 1.3 times the sum of the covalent radii, which at a saddle can be a mere contact. Energies count from the surface before the step, with any arriving gas far away. An imaginary wavenumber is from DFT's curvature along a direction that the optimiser's model gave, so its size is a lower limit. Stiff vibrations are the harmonic ones above 1300 cm⁻¹, of the atoms around the reacting bonds alone. Bader's charges are left out where their basins were doubtful, and on a slab with covalent bonds between like atoms, where their signs can mislead. Löwdin's are on another scale, and are too positive by the electrons that their orbitals miss, as their mean shows. Atoms' moments are Hirshfeld's. A slab's gap and edges are those of the whole thin slab at its k-points, surface states and underside included, so they aren't the material's own. Those points omit Γ, so they can overstate even the slab's gap, and serve only to compare states. Where a molecule has no bound empty level, its LUMO is a state of its box. The dipole is the whole cell's, and is positive where its positive end is on top.", "in_order": [{"state": "the surface before the step", "is": "a minimum", "energy_eV": 0.0, "lengths_Å": {"I159–H160": 4.12, "Ge12–H160": 1.53, "Ge12–I159": 4.2, "Ge11–I159": 2.56}, "stiff_vibrations_per_cm": [2076], "bonded_neighbours_Å": {"Ge11": "Si23 2.39, Si27 2.39, Ge12 2.50, I159 2.56", "Ge12": "H160 1.53, Si24 2.39, Si28 2.39, Ge11 2.50", "I159": "Ge11 2.56", "H160": "Ge12 1.53"}, "loewdin_charges_e": {"Ge11": 0.1, "Ge12": 0.06, "I159": -0.14, "H160": -0.01, "mean of all atoms": 0.04}, "gap_eV": {"r²SCAN+rVV10": 1.98, "HSE06-D3(BJ)": 2.43}, "band_edges_from_the_vacuum_eV": {"r²SCAN+rVV10": {"highest_filled": -5.51, "lowest_empty": -3.53}, "HSE06-D3(BJ)": {"highest_filled": -5.76, "lowest_empty": -3.33}}, "dipole_e_Å": 0.01}, {"state": "the path's start", "is": "a minimum", "energy_eV": 0.0, "lengths_Å": {"I159–H160": 4.11, "Ge12–H160": 1.53, "Ge12–I159": 4.2, "Ge11–I159": 2.56}}, {"state": "the saddle", "is": "a saddle", "energy_eV": 2.49, "lengths_Å": {"I159–H160": 1.69, "Ge12–H160": 3.7, "Ge12–I159": 5.19, "Ge11–I159": 3.76}, "angles_deg": {"Ge12–H160–I159": 146, "Ge11–I159–H160": 3}, "imaginary_wavenumber_per_cm": 169, "stiff_vibrations_per_cm": [1432], "bonded_neighbours_Å": {"Ge11": "Si23 2.38, Si27 2.38, Ge12 2.42", "Ge12": "Si24 2.41, Si28 2.41, Ge11 2.42", "I159": "H160 1.69", "H160": "I159 1.69"}, "loewdin_charges_e": {"Ge11": 0.04, "Ge12": -0.09, "I159": -0.07, "H160": 0.04, "mean of all atoms": 0.04}, "moments_muB": {"cell": 0.0, "Ge12": 0.29, "Ge11": -0.22, "I159": -0.13}, "gap_eV": {"r²SCAN+rVV10": 0.46, "HSE06-D3(BJ)": 0.73}, "dipole_e_Å": 0.02}, {"state": "intermediate 1", "is": "a minimum", "energy_eV": 2.21, "lengths_Å": {"I159–H160": 1.73, "Ge12–H160": 4.18, "Ge12–I159": 5.81, "Ge11–I159": 3.76}, "stiff_vibrations_per_cm": [1313], "bonded_neighbours_Å": {"Ge11": "Si27 2.44, Si23 2.44, Ge12 2.47", "Ge12": "Si28 2.37, Si24 2.37, Ge11 2.47", "I159": "H160 1.73", "H160": "I159 1.73"}, "loewdin_charges_e": {"Ge11": -0.13, "Ge12": 0.2, "I159": -0.17, "H160": 0.06, "mean of all atoms": 0.04}, "gap_eV": {"r²SCAN+rVV10": 1.12, "HSE06-D3(BJ)": 1.51}, "dipole_e_Å": -0.17}, {"state": "the path's end", "is": "a minimum", "energy_eV": 2.34, "lengths_Å": {"I159–H160": 1.88, "Ge12–H160": 3.56, "Ge12–I159": 5.23, "Ge11–I159": 3.62}, "bonded_neighbours_Å": {"Ge11": "H160 1.74, Si23 2.39, Si27 2.39, Ge12 2.48", "Ge12": "Si24 2.39, Si28 2.39, Ge11 2.48", "I159": "H160 1.88", "H160": "Ge11 1.74, I159 1.88"}, "loewdin_charges_e": {"Ge11": 0.07, "Ge12": -0.01, "I159": -0.17, "H160": 0.01, "mean of all atoms": 0.04}, "moments_muB": {"cell": -2.0, "Ge12": -0.58, "I159": -0.43, "Ge11": -0.29}, "gap_eV": {"r²SCAN+rVV10": 0.56, "HSE06-D3(BJ)": 0.94}, "dipole_e_Å": -0.19, "other_bonds_since_the_reactants": "Ge11–H160 formed"}, {"state": "the surface after the step", "is": "a minimum", "bonded_neighbours_Å": {"Ge11": "Si27 2.46, Si23 2.46, Ge12 2.47", "Ge12": "Si28 2.38, Si24 2.38, Ge11 2.47"}, "loewdin_charges_e": {"Ge11": -0.16, "Ge12": 0.19, "mean of all atoms": 0.04}, "gap_eV": {"r²SCAN+rVV10": 1.23, "HSE06-D3(BJ)": 1.65}, "band_edges_from_the_vacuum_eV": {"r²SCAN+rVV10": {"highest_filled": -5.28, "lowest_empty": -4.05}, "HSE06-D3(BJ)": {"highest_filled": -5.47, "lowest_empty": -3.82}}, "dipole_e_Å": 0.16}, {"state": "the leaving gas", "is": "a molecule of HI", "lengths_Å": {"I159–H160": 1.61}, "stiff_vibrations_per_cm": [2319], "bonded_neighbours_Å": {"I159": "H160 1.61", "H160": "I159 1.61"}, "loewdin_charges_e": {"I159": -0.04, "H160": 0.11, "mean of all atoms": 0.04}, "homo_lumo_gap_eV": {"r²SCAN+rVV10": 5.62, "HSE06-D3(BJ)": 6.2}}]}, "structures": {"about": "Positions in Å of the reacting groups and the atoms that hold them, with the vacuum along +z. The slab is periodic in its plane, so two bonded atoms may be printed a cell apart. The minima and saddles are r²SCAN+rVV10's.", "the path's start": "Ge11 8.38 7.69 14.96; Ge12 10.88 7.69 15.03; Si23 7.78 5.71 13.75; Si24 11.43 5.74 13.77; Si27 7.78 9.66 13.75; Si28 11.43 9.64 13.77; I159 7.34 7.69 17.30; H160 11.38 7.69 16.48", "the saddle": "Ge11 8.61 7.69 14.75; Ge12 11.01 7.69 15.14; Si23 7.78 5.69 13.76; Si24 11.43 5.74 13.78; Si27 7.79 9.69 13.75; Si28 11.43 9.64 13.78; I159 6.65 8.19 17.92; H160 7.59 7.91 16.53", "the path's end": "Ge11 8.40 7.69 14.95; Ge12 10.87 7.69 14.99; Si23 7.78 5.71 13.76; Si24 11.44 5.72 13.76; Si27 7.78 9.66 13.76; Si28 11.44 9.66 13.76; I159 6.70 7.63 18.15; H160 7.67 7.68 16.53"}, "notes_on_the_results": {"doubts": ["Another proposed path, which might be lower, came to nothing in DFT. The path has a hump, at which no saddle was found.", "The total spin changes between intermediate 1 and the path's end. The crossing between the spin states wasn't calculated, and may lie higher or slow the step.", "The total spin changes between the path's end and the products apart. The crossing between the spin states wasn't calculated, and may lie higher or slow the step.", "The single point of the path's end has a force of 0.23 eV/Å, where the run that made its structure had 0.03."]}, "run_times": ["relaxations with the learned potential PET-MAD and D3(BJ) (160 atoms): 27 s on 8 vCPUs (Intel Xeon).", "search for the step's paths with the learned potential PET-MAD and D3(BJ) (160 atoms): 2,652 s on 16 vCPUs (Intel Xeon).", "r²SCAN+rVV10 relaxation in our DFT code, with the learned potential PET-MAD choosing the steps, 4 runs (158 to 160 atoms): 63 to 1,192 s each on 16 vCPUs (AMD EPYC, Intel Xeon).", "r²SCAN+rVV10 single point in our DFT code, with a search for lower electronic states, 9 runs (158 to 160 atoms): 125 to 705 s each on 16 vCPUs (AMD EPYC, Intel Xeon).", "r²SCAN+rVV10 search for saddles and their ends in our DFT code, with the learned potential PET-MAD choosing the steps (160 atoms): 29,258 s on 16 vCPUs (Intel Xeon).", "r²SCAN+rVV10 relaxation of a molecule in our DFT code, with the learned potential PET-MAD choosing the steps (2 atoms): 46 s on 8 vCPUs (Intel Xeon).", "r²SCAN+rVV10 single point of a molecule in our DFT code, with a search for lower electronic states (2 atoms): 49 s on 8 vCPUs (Intel Xeon).", "rev-vdW-DF2 single point of a molecule in our DFT code, with a search for lower electronic states (2 atoms): 18 s on 8 vCPUs (Intel Xeon).", "RPBE single point of a molecule in our DFT code, with a search for lower electronic states (2 atoms): 9 s on 8 vCPUs (Intel Xeon).", "HSE06-D3(BJ) single point of a molecule in our DFT code, with a search for lower electronic states (2 atoms): 17 s on 8 vCPUs (Intel Xeon).", "rev-vdW-DF2 single point in our DFT code, with a search for lower electronic states, 2 runs (160 atoms): 135 to 225 s each on 16 vCPUs (Intel Xeon).", "RPBE single point in our DFT code, with a search for lower electronic states, 2 runs (160 atoms): 66 to 152 s each on 16 vCPUs (AMD EPYC, Intel Xeon).", "HSE06-D3(BJ) single point in our DFT code, with a search for lower electronic states, 2 runs (160 atoms): 884 to 1,840 s each on 16 vCPUs (Intel Xeon).", "rev-vdW-DF2 single points on 3 structures in our DFT code, with a search for lower electronic states (160 atoms): 1,362 s on 16 vCPUs (Intel Xeon).", "RPBE single points on 3 structures in our DFT code, with a search for lower electronic states (160 atoms): 625 s on 16 vCPUs (Intel Xeon).", "HSE06-D3(BJ) single points on 3 structures in our DFT code, with a search for lower electronic states (160 atoms): 3,350 s on 16 vCPUs (AMD EPYC).", "r²SCAN+rVV10 force constants by finite differences in our DFT code, 5 runs (158 to 160 atoms): 535 to 8,590 s each on 16 vCPUs (Intel Xeon).", "r²SCAN+rVV10 force constants by finite differences in our DFT code (2 atoms): 35 s on 8 vCPUs (Intel Xeon).", "single points of a molecule or a capped cluster in HSE06-D3(BJ), ωB97M-V, r²SCAN+rVV10, in a triple-zeta basis, in our DFT code, 4 runs (2 to 23 atoms): 3 to 54 s each on 8 vCPUs (AMD EPYC, Intel Xeon).", "CCSD(T) of a molecule or a capped cluster in a triple-zeta basis, with MP2 in a quadruple-zeta one, in our DFT code, 3 runs (21 to 23 atoms): 105 to 310 s each on 32 vCPUs (AMD EPYC 9755, Intel Xeon).", "CCSD(T) of a molecule or a capped cluster in a triple-zeta basis, with MP2 in a quadruple-zeta one, in our DFT code (2 atoms): 4 s on 8 vCPUs (AMD EPYC)."]}